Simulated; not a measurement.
{"formula": "NiScF6", "space_group": "R-3", "property": "orbital make-up of the electronic states", "method": {"name": "r²SCAN+U (U = 2.4 eV on Ni), with Löwdin's projections of the states", "program": "our DFT code", "known_error": "In our tests on eleven compounds of Cr to Ni, VASP's U, which acts on other orbitals than our DFT code's, gave the d states 1 to 9 points more of the valence edge, in one made the lowest empty state another band's, and moved the d states' centre up by up to 0.4 eV and the anion's p down by up to 0.6 in the five where those were compared, while another choice of orbitals often changes a share by 10 to 60% of itself."}, "notes": ["Our DFT code projects the states on free atoms' orbitals, made orthogonal by Löwdin's method, and our own script averages over energy, so counts and shares are approximate.", "A shell's centre is the mean energy of the middle 80% of its filled states, over all its element's atoms, and its marks are the means around their 10% and 90% points. Its count includes its share of the bonds, so a formally empty shell has one too.", "What a shell has below the lowest energy that is counted, as in the 2s bands of N, O and F, is left out, so its count can be short.", "Energies are from the valence-band top, and states are counted down to −12 eV. A shell may have gaps between its marks, so its centre is a mean and needn't be a level. Weight in a distant band can pull a mark far out, and the centre too.", "The U lowers the filled states of the shell that it acts on and raises the empty ones, so these figures depend on its size.", "The shares of the highest filled and the lowest empty state are means over any states that are degenerate with them. Those within 0.3 eV can differ, since a flatter band nearby can outweigh that state.", "The rest of the states lies in shells that aren't named, such as most elements' outer s, or in no orbital, as between the atoms. Most metals' empty p shells aren't projected on, so their neighbours' counts and shares take in part of that weight.", "The d shell of Sc is wide enough to take in part of the neighbours' states, so its weight in the filled states can be too high.", "The remaining notes are on the crystal's structure and ground state.", "In our tests on five chlorides and bromides, the gap in r²SCAN with a U was up to 1.5 eV too narrow. We have tested no fluoride, whose gap may be several eV too narrow.", "r²SCAN+U can choose the wrong magnetic order, or give one to a crystal that really has none."], "caution": "The crystal's structure or ground state is in some doubt; see the notes after the results.", "values": {"filled_shells": {"Ni 3d": {"electrons_per_atom": 7.6, "centre_eV": -4.12, "lower_mark_eV": -6.2, "upper_mark_eV": -0.7}, "Sc 3d": {"electrons_per_atom": 1.0, "centre_eV": -2.19, "lower_mark_eV": -3.9, "upper_mark_eV": -0.8}, "F 2p": {"electrons_per_atom": 5.6, "centre_eV": -1.56, "lower_mark_eV": -3.6, "upper_mark_eV": -0.4}}, "shares_within_0.3_eV_of_the_valence_band_top_percent": {"F 2p": 81, "Ni 3d": 17, "Sc 3d": 1, "the rest": 1}, "shares_within_0.3_eV_of_the_conduction_band_bottom_percent": {"Ni 3d": 83, "F 2p": 16, "Sc 3d": 1}, "shares_of_the_highest_filled_state_percent": {"F 2p": 80, "Ni 3d": 19, "the rest": 1}, "shares_of_the_lowest_empty_state_percent": {"Ni 3d": 86, "F 2p": 12, "Sc 3d": 1}}, "structure": {"cell": {"a": 5.159, "c": 13.523}, "sites": [["Ni", "3a", 0, 0, 0], ["Sc", "3b", 0, 0, 0.5], ["F", "18f", 0.06, 0.3454, 0.5861]], "relaxed_in": "r²SCAN+U (U = 2.4 eV on Ni)", "starting_structure": "a calculated one from the Open Quantum Materials Database"}, "ground_state": {"method": "r²SCAN+U", "program": "our DFT code", "energy_above_hull_meV_per_atom": 31, "magnetic_order": "antiferromagnetic"}, "notes_on_the_results": {"notes": ["The remaining notes are on the crystal's structure and ground state.", "The electrons with a U may settle in several states, and this is the lowest that a search found in this cell."]}, "run_times": {"this_property": ["Our DFT code, r²SCAN+U single point with density of states (16 atoms, 6×6×6 k-mesh, 13×13×13 k-mesh for the density of states, spin-polarised): 41 s on 16 vCPUs (AMD EPYC)."]}}